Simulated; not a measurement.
{"property": "core-level binding energies and their shifts (XPS)", "surface": "Si(100)-(2×1), with one F on each dimer atom", "species": "H2O2 (hydrogen peroxide), after a reaction on the surface. It is split into 2 × OH (bonded to the surface's Si). Within the adsorbate 1 O–O bond opened. Within the slab 1 Si–Si bond opened.", "structure_from": "r²SCAN+rVV10 in our DFT code relaxed it, after a search with a learned potential. That search was for the whole adsorbate and met this product on the way, so other products may lie lower, and the barrier to it wasn't calculated. In that functional it lies at -6.05 eV from the clean slab and the free adsorbate.", "series": ["Core levels of the products of the adsorption of oxidants on Si(100)-(2×1), with one F on each dimer atom, changing the oxidant", "Core levels of the products of the adsorption of H2O2 on Si(100), changing how the surface is ended"], "slab": "The slab was cut from the bulk crystal, with 7 atomic layers and an H-capped back. The lowest 2 layers and their H are held. Here its cell has 56 Si, 18 H, 8 F and 2 O in all, on 1.18 nm², which makes 0.85 of the added species per nm².", "definition": "A binding energy is the energy that takes one electron out of that atom's core shell, with the other electrons relaxed and the nuclei held, as in the main line of an X-ray photoelectron spectrum (XPS). It counts from the clean face's vacuum level, with the substrate's own lines held where they are on the clean face, as spectra are aligned in practice. A measured spectrum counts from the sample's Fermi level, and so lies several eV lower, so it's the distances between the lines here, the substrate's included, that compare with one. A shift is this line less the other, so that a positive one is a higher binding energy. Its initial-state part is the change in the depth of the shell's Kohn–Sham level without a hole, and its final-state part is the rest, which is negative where the hole is better screened. Satellites, multiplets and vibrations are left out.", "method": "Plane-wave PAW DFT in VASP 6.6.1, in r²SCAN, HSE06 and PBEsol, all on that one structure, with a cutoff of 450 eV, real-space projectors, Gaussian smearing of 0.05 eV, a shifted 2×2 mesh, and the Coulomb kernel cut off across the vacuum. The PAW files are Si_GW, H, F and O. Each energy is the difference of two self-consistent total energies, with and without the hole (ΔSCF). The hole is spherical and has no spin, and the rest of the core is frozen. The runs have no spin. The electron leaves the slab. Our own classical correction turns the thin slab, with a hole in every cell, into a thick solid with one hole. It treats the hole as a charge in a layered dielectric (after Komsa and Pasquarello, Phys. Rev. Lett. 110, 095505, 2013), whose permittivity is the slab's own answer to a field in r²SCAN. With a hole the bands' fillings are held, with few or no empty bands, so VASP's warnings of too few bands and of their order are expected. The energy is minimised until a step gains under 3 meV, or for at most 16 steps (twice, if those still gain over 30), in PBEsol from the ground state's orbitals, and then in each other functional from the last one's. That aims at the state which grows out of the ground state, though where the hole pulls an empty level down, electrons can drift into it. HSE06 took one point of that mesh, plus r²SCAN's change from there to the whole mesh. Charges are Bader's, from critic2, and count the hole's own. They're only a rough guide to a shift, since a hole makes its atom's basin swell, and the border between two atoms of one element moves easily. So a species' gain of Bader electrons overstates what the hole draws from the slab, most of all where its atom is bonded to the surface. A bond here is a distance within about 0.4 Å of the sum of two covalent radii.", "scale": "The calculation gives only differences, so each functional is made to match one measured line of each element, which no shift depends on: O 1s at 539.9 eV in H2O gas (as given by Ozaki et al., 2016); Si 2p3/2 at 107.1 eV in SiH4 gas (our estimate from the 107.3 eV that Ozaki et al., 2016 give for Si 2p, which we take for the doublet's centre).", "known_errors": "Our lab check was on bare and ended faces of Si, Ge, diamond and SiC, small organic molecules on Si and Ge, and bare III–V faces. r²SCAN missed 31 measured shifts between two lines of one element in one sample by 0.12 eV on average, or 25% of their mean size (HSE06 by 0.12 eV and PBEsol by 0.14 eV), and by 0.6 at most, and had the right sign in 24 of the 25 of 0.2 eV or more. It missed 6 distances between lines of unlike elements by 0.17 eV on average, or 0.06% (HSE06 by 0.16 eV and PBEsol by 0.24 eV), and by 0.3 at most. In a change of those from one species or surface to another it missed by 0.23 eV, or 25% of the changes' mean size. That met our own marks. On the molecules by which we chose the PAW files, r²SCAN's shifts differed on average from those of all-electron PySCF, whose whole core relaxes, by 0.03 eV for O (2%; 8 molecules; 0.05 eV in the final-state part alone) and 0.18 eV for Si (7%; 6 molecules; 0.11 eV in the final-state part alone). In tests on a few insulators and semiconductors, a line moved by 0.03 eV on average and 0.16 at most with the holes twice as far apart, at the same coverage (21 holes, in PBEsol); by 0.03 eV on average and 0.10 at most with a thicker slab (9 holes, in PBEsol); by 0.01 eV on average and 0.08 at most with a finer k-mesh (15 holes, in PBEsol); by 0.03 eV on average and 0.13 at most with a cutoff of 600 eV and exact projectors (9 holes, in r²SCAN). No shift of a surface species from a free molecule was checked against measurements, and such a one also has the error of the face's vacuum level. The lines are for this coverage, and include the field of the species in the other cells. In three PBEsol tests outside metals, a quarter of the coverage moved a line by 0.14 to 0.37 eV, or 14 to 27% of the species' change to the vacuum level. A line also depends on its structure: bonds 0.02 Å shorter moved one molecule's Hf 4f by 0.22 eV.", "substrate": {"about": "Its own lines are of a hole on one atom near the clean slab's middle, which is only 6 Å under its outermost atoms, moved by their initial-state shifts to the mean of that element's atoms there.", "binding_energy_eV": {"Si 2p3/2": {"r²SCAN": 105.54, "HSE06": 105.72, "PBEsol": 105.63}}, "standard_deviation_of_those_atoms'_levels_in_r²SCAN_eV": {"Si": 0.11}, "electronic_permittivity_in_the_slab's_middle_in_r²SCAN": 11.2, "change_of_the_vacuum_level_from_the_clean_face's_in_r²SCAN_eV": -0.48}, "lines": [{"line": "O 1s", "atom": "O1", "which_is": "O in OH, bonded to H, and to Si of the surface", "atoms_like_it_with_itself": 1, "bond_lengths_ang": {"H": [0.98], "surface Si": [1.61]}, "hydrogen_bonds": ["donated to O, 1.69 Å from the H"], "height_over_the_clean_face's_outermost_heavy_atom_ang": 0.0, "binding_energy_eV": {"r²SCAN": 537.84, "HSE06": 537.84, "PBEsol": 537.77}, "shifts": [{"from": "free H2O2's O bonded to H and O", "eV": {"r²SCAN": -3.04, "HSE06": -3.05, "PBEsol": -3.2}, "initial-state_part_in_r²SCAN_eV": -0.27, "final-state_part_in_r²SCAN_eV": -2.77}], "in_r²SCAN": {"bader_charge_without_and_with_the_hole_e": [-1.48, -0.85], "species'_gain_of_bader_electrons_with_the_hole": 0.25, "correction_for_the_hole's_images_already_included_eV": 2.58}}, {"line": "O 1s", "atom": "O2", "which_is": "O in OH, bonded to H, and to Si of the surface", "atoms_like_it_with_itself": 1, "bond_lengths_ang": {"H": [0.96], "surface Si": [1.65]}, "hydrogen_bonds": ["accepted from O, 1.69 Å from the H"], "height_over_the_clean_face's_outermost_heavy_atom_ang": 0.0, "binding_energy_eV": {"r²SCAN": 539.27, "HSE06": 539.27, "PBEsol": 539.19}, "shifts": [{"from": "free H2O2's O bonded to H and O", "eV": {"r²SCAN": -1.61, "HSE06": -1.62, "PBEsol": -1.78}, "initial-state_part_in_r²SCAN_eV": 0.91, "final-state_part_in_r²SCAN_eV": -2.52}], "in_r²SCAN": {"bader_charge_without_and_with_the_hole_e": [-1.45, -0.9], "species'_gain_of_bader_electrons_with_the_hole": 0.22, "correction_for_the_hole's_images_already_included_eV": 2.6}}, {"line": "Si 2p3/2", "atom": "Si3", "which_is": "surface Si bonded to F and 2 Si, and to O of the species", "atoms_like_it_with_itself": 1, "bond_lengths_ang": {"F": [1.61], "Si": [2.36, 2.36], "species O": [1.61]}, "height_over_the_clean_face's_outermost_heavy_atom_ang": -1.4, "binding_energy_eV": {"r²SCAN": 107.32, "HSE06": 107.47, "PBEsol": 107.22}, "shifts": [{"from": "the substrate's own line", "eV": {"r²SCAN": 1.78, "HSE06": 1.74, "PBEsol": 1.58}, "initial-state_part_in_r²SCAN_eV": 0.85, "final-state_part_in_r²SCAN_eV": 0.93}], "in_r²SCAN": {"bader_charge_without_and_with_the_hole_e": [1.71, 0.96], "correction_for_the_hole's_images_already_included_eV": 2.35}}, {"line": "Si 2p3/2", "atom": "Si4", "which_is": "surface Si bonded to F and 2 Si, and to O of the species", "atoms_like_it_with_itself": 1, "bond_lengths_ang": {"F": [1.61], "Si": [2.35, 2.35], "species O": [1.65]}, "height_over_the_clean_face's_outermost_heavy_atom_ang": -1.4, "binding_energy_eV": {"r²SCAN": 107.72, "HSE06": 107.87, "PBEsol": 107.59}, "shifts": [{"from": "the substrate's own line", "eV": {"r²SCAN": 2.18, "HSE06": 2.15, "PBEsol": 1.96}, "initial-state_part_in_r²SCAN_eV": 1.32, "final-state_part_in_r²SCAN_eV": 0.86}], "in_r²SCAN": {"bader_charge_without_and_with_the_hole_e": [1.54, 0.87], "correction_for_the_hole's_images_already_included_eV": 2.33}}], "agreement_of_the_functionals": {"shifts_whose_sign_they_agree_on": 4, "shifts_whose_sign_they_disagree_on": 0, "their_mean_span": "0.19 eV, or 9% of the shifts' mean size"}, "clean_face's_top_atoms'_binding_energies_in_r²SCAN_eV": ["Si bonded to F and 3 Si, 1.5 Å deep: 106.64", "Si bonded to 4 Si, 2.7 Å deep: 105.44"], "structure": {"about": "In Å, with z along the outward normal. The atoms with lines are numbered, and the rest of the species and the slab's nearest atoms follow.", "cell_ang": [[10.872, 0.0, 0.0], [0.0, 10.872, 0.0], [0.0, 0.0, 22.0]], "atoms": ["O1 0.00 0.00 0.00", "O2 -1.90 1.87 -0.06", "Si3 0.51 -0.54 -1.42", "Si4 -2.49 2.42 -1.49", "H -2.53 1.73 0.65", "H -0.66 0.72 0.05", "F 1.61 -1.65 -1.04", "F -3.60 3.50 -1.06", "Si -3.68 0.87 -2.79", "Si -0.91 3.63 -2.75", "Si -1.02 -1.76 -2.75", "Si 1.72 0.98 -2.76", "F -4.89 -0.50 -0.04"]}, "run_times": ["the ground state of a slab in VASP, in PBEsol and then r²SCAN, with its answer to a field (84 atoms): 381 s on 16 vCPUs (AMD EPYC).", "the ground state of a slab in VASP, in PBEsol and then r²SCAN and then HSE06 (84 atoms): 514 s on 16 vCPUs (Intel Xeon).", "a core hole of a slab in VASP, in PBEsol and then r²SCAN, 4 runs (84 atoms): 194 to 322 s each on 16 vCPUs (AMD EPYC, Intel Xeon).", "a core hole of a slab in VASP, in PBEsol and then r²SCAN and then HSE06, 4 runs (84 atoms): 369 to 465 s each on 16 vCPUs (AMD EPYC, Intel Xeon)."]}